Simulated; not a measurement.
{"formula": "MnAuAsO", "space_group": "P4/nmm", "property": "band gap", "method": {"name": "HSE06, without phonons or spin–orbit coupling", "program": "dft", "known_error": "In our tests HSE06 left no gap in two magnets that are measured to have one of about 1 eV or more."}, "notes": ["The calculation keeps the crystal's symmetry, so it could miss a gap that needs orbitals or charges to order, or atoms to pair.", "The remaining notes are on the crystal's structure and ground state.", "r²SCAN can give a metal moments that are too large, or that the real one lacks, and can choose the wrong order."], "structure": {"origin_choice": 2, "cell": {"a": 4.07, "c": 8.984}, "sites": [["Mn", "2c", 0.25, 0.25, 0.4682], ["Au", "2a", 0.75, 0.25, 0], ["As", "2c", 0.25, 0.25, 0.1774], ["O", "2b", 0.75, 0.25, 0.5]], "relaxed_in": "r²SCAN", "starting_structure": "a calculated one from the Open Quantum Materials Database"}, "values": {"band_gap_eV": 0.0}, "ground_state": {"method": "r²SCAN", "program": "dft", "energy_above_hull_meV_per_atom": 283, "band_gap_eV": 0.0, "band_gap_with_spin_orbit_eV": 0.0, "magnetic_order": "antiferromagnetic"}, "run_times": {"this_property": ["HSE06 single point with band energies, 2 runs (16 atoms, 50 k-points, bands at 12 k-points, spin-polarised): 63 to 68 s each on 16 vCPUs (AMD EPYC).", "PBEsol+U single point, 2 runs (16 atoms, 16 k-points, spin-polarised): 10 to 11 s each on 4 vCPUs (AMD EPYC).", "PBEsol+U search for the lowest filling of the orbitals (16 atoms, 16 k-points, spin-polarised, light settings): 19 s on 4 vCPUs (AMD EPYC).", "Together these used 38 vCPU-minutes."]}}